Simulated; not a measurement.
{"formula": "Fe6RhPt", "space_group": "P4/mmm", "property": "orbital make-up of the electronic states", "method": {"name": "r²SCAN, with Löwdin's projections of the states", "program": "our DFT code", "known_error": "In our tests on 61 crystals, our DFT code and VASP agreed within 0.05 eV on a centre and 1 point on a share nine times in ten, but another choice of orbitals often changes a share by 10 to 60% of itself, and typically moves a centre by 0.1 eV, or by 0.3 for an early metal's d and 0.7 for a metal's p."}, "notes": ["Our DFT code projects the states on free atoms' orbitals, made orthogonal by Löwdin's method, and our own script averages over energy, so counts and shares are approximate.", "A shell's centre is the mean energy of the middle 80% of its filled states, over all its element's atoms, and its marks are the means around their 10% and 90% points. Its count includes its share of the bonds, so a formally empty shell has one too.", "Energies are from the Fermi level, and states are counted down to −12 eV. A shell may have gaps between its marks, so its centre is a mean and needn't be a level. Weight in a distant band can pull a mark far out, and the centre too.", "Densities of states are of both spins, and are converged to about 5%, except beside narrow peaks and in dips. Those at the Fermi level are averaged over about 0.1 eV, so beside a steep edge they take in its tail.", "The rest of the states lies in shells that aren't named, such as most elements' outer s, or in no orbital, as between the atoms. Most metals' empty p shells aren't projected on, so their neighbours' counts and shares take in part of that weight.", "These states are calculated without spin–orbit coupling, which would split Pt 5d.", "The remaining notes are on the crystal's structure and ground state.", "r²SCAN puts the magnetic metals Cr, Fe and Co too low in energy beside many of their compounds, so one that has been made can seem unstable, most of all where that element is among its competing phases.", "The magnetic orders were compared without spin–orbit coupling, which is strong on Rh, and can change which is lowest.", "r²SCAN can give a metal moments that are too large, or that the real one lacks, and can choose the wrong order."], "caution": "The crystal's structure or ground state is in some doubt; see the notes after the results.", "values": {"filled_shells": {"Fe 3d": {"electrons_per_atom": 6.7, "centre_eV": -2.96, "lower_mark_eV": -5.2, "upper_mark_eV": -1.0}, "Rh 4d": {"electrons_per_atom": 8.4, "centre_eV": -3.42, "lower_mark_eV": -5.5, "upper_mark_eV": -1.5}, "Pt 5d": {"electrons_per_atom": 9.0, "centre_eV": -4.5, "lower_mark_eV": -6.3, "upper_mark_eV": -2.0}}, "states_at_the_fermi_level_per_eV_per_atom": 0.51, "mean_states_per_eV_per_atom_in_ranges_from_the_fermi_level": {"−1.5 to 0 eV": 0.84, "−0.3 to 0 eV": 0.42, "0 to 0.3 eV": 0.5, "0 to 1.5 eV": 0.82}, "shares_at_the_fermi_level_percent": {"Fe 3d": 66, "Pt 5d": 10, "Rh 4d": 6, "the rest": 19}, "states_at_the_fermi_level_per_eV_per_atom_of_its_element": {"Fe 3d": 0.44, "Rh 4d": 0.22, "Pt 5d": 0.39}}, "structure": {"cell": {"a": 5.888, "c": 2.957}, "sites": [["Fe", "2e", 0, 0.5, 0.5], ["Fe", "4j", 0.247, 0.247, 0], ["Rh", "1b", 0, 0, 0.5], ["Pt", "1d", 0.5, 0.5, 0.5]], "relaxed_in": "r²SCAN", "starting_structure": "a calculated one from the Alexandria database"}, "ground_state": {"method": "r²SCAN", "program": "our DFT code", "energy_above_hull_meV_per_atom": 26, "magnetic_order": "ferromagnetic"}, "notes_on_the_results": {"notes": ["Within 1.5 eV of the Fermi level the density of states, per eV and atom and averaged over about 0.1 eV, is highest (1.47) at the lower end of that range. Within 1.5 eV of the Fermi level it is lowest (0.33) at −0.30 eV.", "The remaining notes are on the crystal's structure and ground state.", "Another structure of this formula, one built by analogy with a form of Mn₆RhPt, in space group P4/mmm too but with its atoms arranged differently, lies 7 meV per atom below the crystal."]}, "run_times": {"this_property": ["Our DFT code, r²SCAN single point with density of states (8 atoms, 432 k-points, 2,662-point k-mesh for the density of states, spin-polarised): 37 s on 16 vCPUs (AMD EPYC)."]}}